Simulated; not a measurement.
{"subject": "Segregation of Ni in place of Al to the coincidence interface of RuAl(110) with Si-terminated 3C-SiC(111)", "series": ["Guests in place of Al at the coincidence interface of RuAl(110) with Si-terminated 3C-SiC(111), in which the guest changes", "Ni in place of Al at the interfaces of RuAl (CsCl type), in which the other material or the faces that meet changes"], "method": "Plane-wave PAW r²SCAN, at a cutoff of 480 eV, with no spin–orbit coupling, zero-point energy or entropy. The periodic cell has 316 sites and one guest for every 1.64 nm² of the interface, 12.3 Å from its images. Its size is fixed, and its second interface, whose atoms are held, is 12.6 Å away across the RuAl. The learned potential PET-MAD proposed forms at the interface from 101 starts. r²SCAN relaxed 9 of those forms, mostly the likeliest to be lowest. The perfect crystal, in a cell of 128 sites, was searched likewise. Throughout, the perfect crystal included, the guest replaces one Al atom. It may prefer another sort of site, which isn't compared here. A guest beside a vacancy wasn't tried, and a large one may lie lower there. Nor was it tried on the sites of the SiC or inside that, where it may lie lower. Relaxations ran to 0.015 eV/Å, looser than the program's default, on 3 k-points with a Gaussian smearing of 0.25 eV. Each energy is a single point on 15 k-points, at a smearing of 0.15 eV, with a search for lower electronic states, extrapolated to no smearing. In those the program solves a few k-points and interpolates to the rest, which isn't its default, and the search's trials take a coarser mesh. The other cells' meshes are about as dense. The other methods are such single points on r²SCAN's lowest structures, scaled to their own volume of RuAl: PBEsol (390 eV, lengths × 0.9975) and RPBE (390 eV, lengths × 1.0131). Neighbours are an element's atoms up to 1.25 times as far as its nearest. A segregation energy is a form's energy less that of the guest's lowest form in the perfect crystal, so a negative one means that the interface binds it. Whether the guest would dissolve or precipitate isn't tested.", "known_errors": "In our tests on 6 cases at interfaces, twice the area moved the lowest segregation energy by 0.04 eV on average (8% of the mean size, and at most 0.11 eV), and the change in the work of separation by 0.07 eV on average (8% of the mean size, and at most 0.18 eV). Harder searches on other potentials found a form over 0.05 eV lower, in the bulk or at the interface, in none of 20 random cases, and on the faces in 4 of 20. None of those tests had a compound wire or SiO2. ", "lab_check": "Too few measurements could be compared to pass or fail our segregation energies at interfaces. Against the only one, a loosely measured enthalpy at Al's interface with Al₂O₃, r²SCAN bound the guest too weakly, by 57% of the measured size.", "clean_interface": {"method": "r²SCAN", "surface_cells_of_wire_and_partner": [13, 20], "angle_between_their_shortest_lattice_vectors_deg": 16.1, "wire_strain_percent": 0, "partner_principal_strains_percent": [0.8, -1.3], "wire_thickness_A": 12.6, "partner_thickness_A": 10.4, "wire_atoms_in_a_full_layer": 26, "wire_atoms_added_at_the_interface": 0, "wires_outer_layers": [{"atoms": 26, "spacing_from_the_partners_first_layer_A": 2.27}], "pairs_across_the_interface": {"Al-C": {"shortest_A": 3.01}, "Al-Si": {"shortest_A": 2.57, "within_2.78_A": {"pairs_per_nm2": 5.5, "mean_A": 2.66}}, "Ru-C": {"shortest_A": 2.39, "within_2.66_A": {"pairs_per_nm2": 2.4, "mean_A": 2.45}}, "Ru-Si": {"shortest_A": 2.36, "within_3.08_A": {"pairs_per_nm2": 14.7, "mean_A": 2.55}}}, "work_of_separation_J_m2": 3.78, "work_of_parting_one_layer_within_the_wire_J_m2": 4.19, "found_by": "learned potentials' searches over translations and the number of the wire's formula units, with the lowest forms relaxed in r²SCAN. The orientation and termination were chosen, and the interface was kept sharp."}, "in_the_perfect_crystal": [{"form": "in place of Al", "r²SCAN": {"site_without_the_guest": {"neighbours": "8 Ru at a mean 2.58 Å and 6 Al at a mean 2.98 Å", "Voronoi_volume_A3": 13.3}, "guest_to_neighbours_A": {"Ru": [2.54, 2.54, 2.54, 2.54, 2.54, 2.54, 2.55, 2.55], "Al": [2.99, 2.99, 2.99, 2.99, 2.99, 2.99]}, "guest_Voronoi_volume_A3": 12.8, "largest_move_of_the_host_A": 0.04, "guest_Bader_charge_e": 0.06, "guest_Hirshfeld_moment_muB": 0.0}, "PBEsol": {"guest_Hirshfeld_moment_muB": 0.0}, "RPBE": {"guest_Hirshfeld_moment_muB": 0.0}}], "at_the_interface": [{"form": "in place of Al, 1.4 Å from the plane", "such_places_per_nm2": 0.61, "r²SCAN": {"site_without_the_guest": {"neighbours": "6 Ru at a mean 2.52 Å, 1 Si at a mean 2.57 Å and 4 Al at a mean 2.92 Å", "Voronoi_volume_A3": 13.6}, "guest_to_neighbours_A": {"Si": [2.27], "Ru": [2.48, 2.49, 2.51, 2.54, 2.55, 2.56], "Al": [2.89, 2.91, 3.04, 3.04]}, "guest_Voronoi_volume_A3": 13.1, "largest_move_of_the_host_A": 0.1, "guest_Bader_charge_e": -0.29, "guest_Hirshfeld_moment_muB": 0.01, "segregation_energy_eV": -0.81}, "PBEsol": {"guest_Hirshfeld_moment_muB": 0.0}, "RPBE": {"guest_Hirshfeld_moment_muB": 0.0}}, {"form": "in place of Al, 1.3 Å from the plane", "such_places_per_nm2": 0.61, "r²SCAN": {"site_without_the_guest": {"neighbours": "6 Ru at a mean 2.59 Å, 2 Si at a mean 2.94 Å, 4 Al at a mean 2.93 Å and 3 C at a mean 3.64 Å", "Voronoi_volume_A3": 14.4}, "guest_to_neighbours_A": {"Si": [2.3], "Ru": [2.53, 2.57, 2.58, 2.59, 2.6, 2.61], "Al": [2.89, 2.92, 3.04, 3.08], "C": [3.11, 3.6, 3.6]}, "guest_Voronoi_volume_A3": 13.8, "largest_move_of_the_host_A": 0.15, "guest_Bader_charge_e": -0.18, "guest_Hirshfeld_moment_muB": 0.04, "segregation_energy_eV": -0.39}}, {"form": "in place of Al, 1.3 Å from the plane", "such_places_per_nm2": 0.61, "r²SCAN": {"site_without_the_guest": {"neighbours": "6 Ru at a mean 2.56 Å, 1 Si at a mean 2.63 Å, 4 Al at a mean 2.90 Å and 3 C at a mean 3.65 Å", "Voronoi_volume_A3": 14.1}, "guest_to_neighbours_A": {"Si": [2.3], "Ru": [2.54, 2.56, 2.57, 2.58, 2.58, 2.59], "Al": [2.78, 2.88, 2.91, 3.14]}, "guest_Voronoi_volume_A3": 13.5, "largest_move_of_the_host_A": 0.22, "guest_Bader_charge_e": -0.21, "guest_Hirshfeld_moment_muB": 0.02, "segregation_energy_eV": -0.3}}, {"form": "in place of Al, 1.3 Å from the plane", "such_places_per_nm2": 0.61, "r²SCAN": {"site_without_the_guest": {"neighbours": "6 Ru at a mean 2.56 Å, 1 Si at a mean 2.61 Å and 4 Al at a mean 2.96 Å", "Voronoi_volume_A3": 14.0}, "guest_to_neighbours_A": {"Si": [2.28], "Ru": [2.52, 2.52, 2.52, 2.55, 2.57, 2.81], "Al": [2.9, 2.9, 3.03, 3.07]}, "guest_Voronoi_volume_A3": 13.7, "largest_move_of_the_host_A": 0.39, "guest_Bader_charge_e": -0.22, "guest_Hirshfeld_moment_muB": 0.15, "segregation_energy_eV": -0.27}}, {"form": "in place of Al, 1.3 Å from the plane", "such_places_per_nm2": 0.61, "r²SCAN": {"site_without_the_guest": {"neighbours": "6 Ru at a mean 2.55 Å, 3 Si at a mean 3.08 Å, 4 Al at a mean 2.94 Å and 3 C at a mean 3.65 Å", "Voronoi_volume_A3": 14.1}, "guest_to_neighbours_A": {"Si": [2.39], "Ru": [2.51, 2.52, 2.53, 2.53, 2.56, 2.57], "Al": [2.94, 2.97, 2.99, 3.17], "C": [3.25, 3.36, 3.92, 3.92]}, "guest_Voronoi_volume_A3": 13.6, "largest_move_of_the_host_A": 0.15, "guest_Bader_charge_e": -0.1, "guest_Hirshfeld_moment_muB": 0.11, "segregation_energy_eV": -0.25}}, {"form": "in place of Al, 1.3 Å from the plane (the roomiest site)", "such_places_per_nm2": 0.61, "r²SCAN": {"site_without_the_guest": {"neighbours": "6 Ru at a mean 2.61 Å, 2 Si at a mean 2.88 Å, 4 Al at a mean 2.89 Å and 3 C at a mean 3.65 Å", "Voronoi_volume_A3": 14.5}, "guest_to_neighbours_A": {"Si": [2.36], "Ru": [2.54, 2.56, 2.58, 2.61, 2.63, 2.86], "Al": [2.78, 2.89, 2.95, 3.0], "C": [3.16, 3.5, 3.9]}, "guest_Voronoi_volume_A3": 14.1, "largest_move_of_the_host_A": 0.13, "guest_Bader_charge_e": -0.12, "guest_Hirshfeld_moment_muB": 0.33, "segregation_energy_eV": -0.12}}, {"form": "in place of Al, 3.4 Å from the plane (the tightest site)", "such_places_per_nm2": 0.61, "r²SCAN": {"site_without_the_guest": {"neighbours": "8 Ru at a mean 2.57 Å and 6 Al at a mean 2.97 Å", "Voronoi_volume_A3": 13.1}, "guest_to_neighbours_A": {"Ru": [2.51, 2.53, 2.53, 2.54, 2.55, 2.55, 2.56, 2.57], "Al": [2.92, 2.92, 2.95, 2.98, 2.99, 3.02]}, "guest_Voronoi_volume_A3": 12.7, "largest_move_of_the_host_A": 0.07, "guest_Bader_charge_e": 0.05, "guest_Hirshfeld_moment_muB": 0.01, "segregation_energy_eV": -0.04}}], "lowest_form": {"segregation_energy_eV": {"r²SCAN": -0.81, "PBEsol": -0.83, "RPBE": -0.75}, "agreement": "The methods agree on the sign. In r²SCAN, PBEsol and RPBE the interface binds the guest. They span 0.08 eV, or 10% of the largest."}, "structure": {"about": "The lowest form at the interface, relaxed in r²SCAN, in Å, from the guest outwards. The interface is normal to z.", "cell": [[-8.948, 8.436, 0.0], [-5.965, -12.655, 0.0], [-0.541, -0.177, 22.971]], "atoms": "Ni 0.00 0.00 0.00; Si -0.16 -0.02 2.27; Ru -1.29 -2.11 0.00; Ru 1.30 2.13 0.07; Ru 1.39 -2.09 0.03; Ru -1.40 2.12 0.02; Ru -1.45 0.05 -2.10; Ru 1.47 0.02 -2.10; Al -2.89 0.06 -0.08; Al 2.91 -0.06 -0.09; Al -0.01 -2.10 -2.20; Al 0.04 2.15 -2.15; C 1.08 1.25 2.97; C 0.36 -1.68 3.00; C -1.91 0.38 2.92; Si 2.10 -2.09 2.28; Si 2.81 0.88 2.35; Si 0.64 2.95 2.28; Si -0.93 -2.87 2.31; Si -2.34 2.08 2.24; Si -3.19 -0.95 2.31; Al -2.93 -2.07 -2.06; Al 2.96 2.12 -2.01; Al 2.98 -2.09 -2.05; Al -2.97 2.17 -2.02; Al 0.02 0.03 -4.22; Al -0.02 -4.34 -0.03; Al 0.07 4.37 -0.10; C 3.32 -0.82 2.98; C -1.12 3.40 2.89; C -2.63 -2.55 3.08; Ru -4.33 -2.12 0.23; Ru 4.30 2.16 0.53; Ru -4.42 0.06 -2.05; Ru 4.47 0.07 -2.03; Ru 1.52 -2.09 -4.19; Ru -1.49 -2.07 -4.21; Ru -1.44 -4.21 -2.14; Ru -1.50 2.15 -4.19; Ru 1.50 -4.23 -2.06; Ru 1.52 2.14 -4.19; Ru 4.51 -2.09 0.06; Ru -1.45 4.26 -2.12; Ru 1.50 4.25 -2.15; Ru -4.39 2.35 0.48; Al -2.86 -4.17 -0.11; Al 2.93 -4.16 -0.03; Al 2.87 4.24 -0.11; Si 1.10 1.25 4.86; Al 3.00 0.03 -4.17; Al -2.96 0.03 -4.21; Si 0.36 -1.68 4.88; Al -2.84 4.33 -0.10; Si -1.88 0.39 4.82; C 4.11 2.11 2.90; C 2.61 -3.78 2.98; C -0.42 -4.58 2.98; C 1.87 4.22 2.98; C -4.10 2.52 2.87; Si 1.31 -4.98 2.40; Si 5.03 -1.32 2.28; C -0.64 1.67 5.46; C -4.89 -0.44 2.99; C 1.61 -0.43 5.52; Si 3.61 3.83 2.37; C -1.37 -1.27 5.51; Al -5.82 0.01 -0.07; Si -3.91 -3.71 2.35; Si -1.61 5.16 2.32; Si 3.33 -0.84 4.86; Al 0.03 -4.20 -4.23; Al 5.96 0.02 -0.01; Si -1.13 3.37 4.82; Si -5.38 1.23 2.36; Al 0.02 4.26 -4.24; Si -2.62 -2.54 4.91; Ru -4.46 -2.05 -4.16; Ru -4.45 -4.15 -2.10; Ru 4.50 -2.07 -4.13; Si 4.33 -4.18 2.32; Ru -4.46 2.13 -4.15; Ru -1.45 0.03 -6.30; C 2.37 2.51 5.47; Ru 4.48 2.14 -4.15; Ru 4.46 4.20 -2.11; Ru 4.49 -4.21 -2.05; Ru 1.53 0.03 -6.31; Si -1.64 -5.86 2.27; Si 1.35 5.92 2.32; Ru -1.56 -6.33 -0.04; C 0.87 -3.38 5.51; Si 5.89 1.63 2.31; Ru -1.42 6.41 0.16; Al -5.93 -2.05 -1.98; Ru 1.56 6.40 -0.01; C -3.62 0.82 5.46; Si -5.97 -1.79 2.23; Al 0.02 -2.08 -6.30; Al -2.96 -4.18 -4.22; Al 3.01 -4.19 -4.18; Al 0.02 2.15 -6.29; Al 5.97 2.16 -2.00; Al 0.03 -6.34 -2.06; Al -2.98 4.26 -4.19; Si 4.11 2.09 4.85; Si 2.60 -3.79 4.87; Si 1.86 4.21 4.86; Ru 1.54 -6.51 0.55; Si -0.40 -4.61 4.87; Al 3.00 4.26 -4.24; Al 0.00 6.41 -2.06; Si -4.11 2.51 4.83; Si -4.87 -0.45 4.86; C 6.30 -0.06 2.97; C -0.34 6.29 3.10; C -3.37 -5.44 2.97; C -3.36 5.47 3.01; C 4.59 0.40 5.49; C 3.84 -2.54 5.49; C 0.13 4.60 5.52; C -2.87 3.76 5.46; Al 3.02 -6.30 -1.96; Al 3.02 -2.09 -6.27; Al -5.95 0.04 -4.18; C -5.65 -3.46 3.01; C -2.12 -4.23 5.53; Al 5.97 0.05 -4.17; Al 2.99 2.15 -6.28; Al -2.98 -2.07 -6.32; Al -2.98 2.14 -6.30; Al -2.93 6.39 -2.02; C -4.37 -2.14 5.50; Al 2.98 6.36 -2.17; C 1.84 -6.72 2.91; Si -0.64 1.66 7.36; Si 1.61 -0.43 7.40; Si -1.37 -1.27 7.38; Ru 1.53 -6.30 -4.14; Ru 4.47 0.03 -6.27; Ru -1.46 -6.30 -4.20; Ru -4.47 0.04 -6.29; Ru 1.52 -4.19 -6.31; Ru -1.47 -4.18 -6.34; Ru -1.49 4.25 -6.30; Ru -1.47 6.38 -4.15; Ru 1.52 4.27 -6.33; Ru 1.49 6.37 -4.21; Si 6.32 -0.04 4.86; C -0.12 -0.01 8.00; Si -0.37 6.30 4.93; Si -3.37 -5.47 4.86; Si -3.37 5.47 4.87; Si 2.37 2.50 7.38; Si 0.87 -3.39 7.40; Si -5.62 -3.42 4.87; C -1.13 -7.57 2.99; Si -3.61 0.81 7.37; Si -0.92 7.87 2.34; C 5.36 3.35 5.43; Si 0.57 -7.98 2.35; C 3.10 -5.51 5.45; C 3.11 5.47 5.49; C 0.11 -6.32 5.48; Al 0.07 0.04 -8.39; Al -0.09 -8.41 -0.14; Si 1.83 -6.75 4.86; Al 0.00 8.54 -0.07; C 0.63 2.90 8.01; C 2.12 -2.14 8.02; C 2.88 0.82 8.04; C -2.38 2.08 7.99; C -0.86 -2.96 8.02; C -3.10 -0.89 8.01; Si 3.85 -2.54 7.38; Si 0.12 4.60 7.40; Si 4.60 0.39 7.39; Si -2.87 3.76 7.36; Ru 1.53 -8.39 -2.02; Ru -4.45 -4.16 -6.32; Si -2.12 -4.23 7.40; Ru 1.53 -2.10 -8.40; Ru -1.47 2.15 -8.40; Ru 4.50 -4.19 -6.30; Al -2.92 0.05 -8.31; Ru -1.45 -2.07 -8.45; Ru 1.50 2.18 -8.41; Ru 7.48 2.16 -4.14; Si -4.36 -2.14 7.38; Ru 4.50 4.26 -6.34; Al -5.94 -2.06 -6.29; Al 0.03 -6.28 -6.30; Ru -1.49 8.55 -2.05; Al 5.98 2.14 -6.26; C -2.12 6.72 5.51; Al 2.98 0.05 -8.44; Al 0.01 6.38 -6.30; Si -1.13 -7.59 4.87; Al 0.02 -8.40 -4.18; Al 3.00 -6.29 -6.30; C 0.88 7.57 5.53; Al -2.97 6.37 -6.26; Al -0.01 4.29 -8.39; Al 0.01 -4.18 -8.45; Al 3.01 6.38 -6.32; Al 0.02 8.49 -4.19; C 3.62 3.76 7.98; C -1.62 5.01 8.01; C 5.11 -1.31 8.02; C 1.37 -5.09 8.03; C -3.85 -3.83 8.02; Si 5.35 3.34 7.35; C -5.35 1.22 7.98; Si 3.11 5.47 7.38; Si 3.10 -5.52 7.37; Ru 4.48 2.15 -8.37; Si 0.12 -6.35 7.38; Ru 4.49 -2.09 -8.39; Ru -4.47 -2.02 -8.48; Ru -4.46 2.12 -8.47; Al -2.95 -4.17 -8.44; Al -2.97 4.25 -8.40; Al 3.03 -4.20 -8.41; Si -6.60 -0.03 7.36; Si -0.14 0.00 9.90; Al 3.02 4.27 -8.47; C 1.39 5.87 8.01; C 5.84 1.66 8.00; C -1.61 -5.93 8.02; C -4.61 4.19 7.99; C 1.15 -9.71 2.83; C -6.10 -1.72 7.97; Al 5.92 0.04 -8.31; Si -2.11 6.72 7.39; Al -6.02 0.06 -8.35; C 2.33 -8.45 5.45; Si 2.10 -2.12 9.90; Si 0.62 2.88 9.93; Si -0.85 -2.95 9.91; Si -2.39 2.08 9.88; Si 2.88 0.80 9.95; Si -3.11 -0.87 9.93; Ru 1.41 -10.42 0.35; Ru -1.47 0.12 -10.46; Ru 1.48 -8.40 -6.29; Al 0.12 -2.00 -10.42; Ru 1.49 -6.26 -8.44; Si 0.87 7.57 7.39; Ru -1.45 -6.28 -8.47; C -1.87 0.40 10.47; Ru -1.47 8.49 -6.28; C 1.15 1.20 10.54; Ru -1.48 6.40 -8.41; Ru 1.45 0.07 -10.58; Ru 1.52 6.37 -8.44; C 0.39 -1.67 10.56; Al 0.00 2.19 -10.47; Si 1.13 -9.74 4.80; Al 3.05 -2.07 -10.38; Al 2.96 2.12 -10.42; Al -2.88 -2.08 -10.49; C 3.39 -0.91 10.50; C -1.12 3.28 10.53; Al -2.97 2.14 -10.48; C -2.58 -2.61 10.54; Si 3.61 3.78 9.88; C -1.39 9.67 5.46; Si -1.59 5.00 9.92; Si 5.13 -1.30 9.93; Ru -4.41 -0.07 -10.39; Si 1.38 -5.16 9.95; Si -3.87 -3.82 9.91; Si -5.35 1.19 9.90; C -0.86 7.99 7.99; C 0.61 -8.04 7.97; C 1.88 4.17 10.47; Ru 4.46 0.01 -10.53; Ru 7.47 2.12 -8.40; Ru -1.42 4.28 -10.51; Ru 1.48 -4.17 -10.66; Ru 1.57 4.29 -10.60; C -0.38 -4.66 10.56; C 2.58 -3.83 10.59; C -4.83 -0.49 10.49; C -4.15 2.49 10.53; Si 1.37 5.87 9.90; C 4.16 2.10 10.63; Ru -1.40 -4.13 -10.78; Si 5.88 1.64 9.90; Si -4.59 4.18 9.87; Si -1.62 -5.95 9.90; Si -6.08 -1.70 9.85; Al 0.04 -8.40 -8.46; Al 0.06 8.47 -8.39; Al 5.94 2.16 -10.38; Ru -4.47 -4.10 -10.53; C -0.35 6.29 10.45; Si -1.38 9.67 7.36; Al 0.00 -6.38 -10.48; Al 0.03 6.42 -10.47; Ru 4.55 4.16 -10.64; Ru 4.51 -4.24 -10.67; C -3.34 5.39 10.58; Al -6.04 -2.17 -10.54; C -5.58 -3.39 10.50; C -3.34 -5.51 10.58; Al -2.99 6.33 -10.40; Al 2.95 -6.28 -10.46; Al 3.05 6.40 -10.44; C 1.87 -6.87 10.52; Si -0.86 7.99 9.90; Si 0.61 -8.09 9.87; C -1.10 -7.61 10.53; Ru -1.64 8.48 -10.40; Ru 1.64 -8.43 -10.58; C -2.57 8.39 10.47; C 1.15 -9.76 10.49"}, "run_times": ["relaxations with the learned potential PET-MAD, which propose the guest's sites, 2 runs (128 to 316 atoms): 35 to 701 s each on 16 vCPUs (AMD EPYC, Intel Xeon).", "r²SCAN relaxation, 2 runs (128 atoms): 106 to 306 s each on 8 vCPUs (AMD EPYC).", "r²SCAN single point, with a search for lower electronic states, in the DFT code (128 atoms): 36 s on one H200.", "r²SCAN single point, with a search for lower electronic states, in the DFT code (128 atoms): 1,239 s on 16 vCPUs (Intel Xeon).", "PBEsol stresses of the perfect crystal, for its lattice, in the DFT code (2 atoms): 5 s on 16 vCPUs (AMD EPYC).", "PBEsol single point, with a search for lower electronic states, in the DFT code, 2 runs (128 atoms): 77 to 432 s each on 16 vCPUs (AMD EPYC, Intel Xeon Platinum 8259CL).", "RPBE stresses of the perfect crystal, for its lattice, in the DFT code (2 atoms): 5 s on 16 vCPUs (AMD EPYC).", "RPBE single point, with a search for lower electronic states, in the DFT code, 2 runs (128 atoms): 94 to 174 s each on 16 vCPUs (AMD EPYC, AMD EPYC 9755).", "r²SCAN relaxation, 8 runs (316 atoms): 556 to 2,570 s each on 16 vCPUs (AMD EPYC, AMD EPYC 9755, Intel Xeon).", "r²SCAN relaxation, in which at least one calculation stopped for want of memory, 3 runs: 933 to 1,278 s each on 16 vCPUs (AMD EPYC).", "r²SCAN relaxation, 3 runs (316 atoms): 40 to 48 s each on one H100.", "r²SCAN single point, with a search for lower electronic states, in the DFT code (316 atoms): 2,053 s on 32 vCPUs (AMD EPYC 9755).", "r²SCAN single point, with a search for lower electronic states, in the DFT code, 7 runs (316 atoms): 106 to 178 s each on one H100.", "PBEsol single point, with a search for lower electronic states, in the DFT code, 2 runs (316 atoms): 33 to 35 s each on one H100.", "RPBE single point, with a search for lower electronic states, in the DFT code, 2 runs (316 atoms): 34 to 36 s each on one H100."]}